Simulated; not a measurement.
{"formula": "Cu2ZnSnTe2Se2", "space_group": "C2", "property": "spin–orbit splittings at the band edges", "method": {"name": "r²SCAN with spin–orbit coupling", "program": "dft", "known_error": "In our tests on 11 semiconductors with no atom heavier than tellurium, r²SCAN's split-off energies were typically 5% under the measured ones (in Carrier and Wei, arXiv:cond-mat/0403409), while its gaps are usually too narrow, and its spin splittings have had only one test against measurement (Sakano et al., arXiv:1205.3005)."}, "notes": ["The bands, and so the gap, were made self-consistent with spin–orbit coupling, with no atom moved.", "The remaining notes are on the crystal's structure and ground state.", "r²SCAN+rVV10 puts Cu's and Ag's filled d levels too high, so such a compound's gap is typically 0.6 to 1.1 eV too narrow, and can close."], "values": {"r²SCAN_gap_without_the_coupling_eV": 0.08, "r²SCAN_gap_with_the_coupling_eV": 0.0}, "structure": {"cell": {"a": 13.128, "b": 5.882, "c": 5.869, "beta": 116.36}, "sites": [["Cu", "4c", 0.25, 0, 0.2766], ["Zn", "2a", 0, 0.5186, 0], ["Sn", "2b", 0, 0.9775, 0.5], ["Te", "4c", 0.1383, 0.2591, 0.8968], ["Se", "4c", 0.1333, 0.7389, 0.3715]], "relaxed_in": "r²SCAN+rVV10", "starting_structure": "a calculated one from the Open Quantum Materials Database"}, "ground_state": {"method": "r²SCAN+rVV10", "program": "dft", "energy_above_hull_meV_per_atom": 36, "magnetic_order": "none"}, "notes_on_the_results": {"notes": ["With the coupling any gap is under 0.05 eV in this functional, so there are no band edges to tell of.", "HSE06 with the coupling keeps a gap, of 0.46 eV."]}, "run_times": {"this_property": ["r²SCAN single point (8 atoms, 48 k-points): 9 s on 4 vCPUs (AMD EPYC).", "r²SCAN single point (8 atoms, 432 k-points): 16 s on 16 vCPUs (AMD EPYC).", "r²SCAN single point with band energies (8 atoms, 245 k-points, bands at 282 k-points): 23 s on 16 vCPUs (AMD EPYC).", "r²SCAN single point with band energies, 2 runs (8 atoms, 245 k-points, bands at 5 k-points): 15 to 18 s each on 4 vCPUs (AMD EPYC).", "r²SCAN+SOC single point with band energies (8 atoms, 128 k-points, with a search for the band edges over many further k-points): 49 s on 16 vCPUs (AMD EPYC).", "Together these used 26 vCPU-minutes."]}}